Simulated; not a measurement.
{"formula": "LiTi2O4", "space_group": "Fd-3m", "property": "the optical frequencies, with the atoms that move in each", "method": {"name": "lattice dynamics at Γ, starting from the crystal as relaxed in optB88-vdW", "program": "VASP 6.6.1", "run_in": "optB88-vdW", "as_run": ["VASP calculated the vibrations at Γ from displacements in optB88-vdW, for the relaxed crystal."], "in_general": "The harmonic frequencies at the zone centre of the primitive cell are calculated in the ground state's own method and magnetic order, for a metal or an insulator. They leave out the longitudinal shift, anharmonicity and the rest of the zone, so they can't show that a crystal is stable. Against 15 or more crystals' measurements, r²SCAN's and HSE06's highest frequency was typically 2 or 3% off, more if soft. Our DFT code gives the force constants, or VASP the forces on displaced atoms, from which our own scripts take them. The scripts impose the crystal's symmetry and the acoustic sum rule, and find the modes."}, "notes": ["VASP calculated the vibrations at Γ from displacements in optB88-vdW, for the relaxed crystal."], "structure": {"origin_choice": 2, "cell": {"a": 8.408}, "sites": [["Li", "8a", 0.125, 0.125, 0.125], ["Ti", "16d", 0.5, 0.5, 0.5], ["O", "32e", 0.262, 0.262, 0.262]], "relaxed_in": "optB88-vdW", "starting_structure": "a measured one from the Crystallography Open Database"}, "values": {"lowest_optical_vibration_at_Γ_in_cm⁻¹": 115, "highest_vibration_at_Γ_without_the_longitudinal_shift_in_cm⁻¹": 623}, "notes_on_the_results": {"notes": ["Optical vibrations at Γ in cm⁻¹, each with the element that has the largest share of its kinetic energy: 115 (×3, 90% Ti), 203 (×2, 100% Ti), 277 (×3, 65% Ti), 361 (×3, 90% O), 362 (×2, 100% O), 364 (×3, 83% Li), 380 (×3, 49% Li), 396 (×3, 100% O), 418 (×3, 55% O), 467 (×3, 83% O), 469 (×2, 100% O), 498 (78% Ti), 531 (×3, 100% O), 559 (×3, 60% O), 591 (78% O), 623 (100% O).", "Each element's frequency in cm⁻¹, if one of its atoms moved in every primitive cell, all in step, with the other atoms held, as a root mean square over sites and directions: Li 372, Ti 307 and O 444. The root mean square of all the frequencies at Γ, with the three acoustic ones as zero, is 399 cm⁻¹."]}, "run_times": {"this_calculation": ["VASP, optB88-vdW forces in one displaced cell for Γ phonons, 4 runs (14 atoms, 9×9×9 k-mesh): 6.7 to 9.4 min each on 16 vCPUs, summing to 34 min."]}}